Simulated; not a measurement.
{"formula": "Ni5ZrO4(BO3)2", "space_group": "Pmc2_1", "property": "relaxed structure and formation energy", "method": {"name": "r²SCAN+U (U = 2.4 eV on Ni)", "program": "dft", "known_error": "On oxides and halides with a U in our tests, it missed measured formation enthalpies by 0.03 eV per atom and volumes by 1% on average. Its competing phases and elements may have used any of our builds. Put on one zero, their energies agreed within 0.13 meV per atom in nine of ten, but about one magnetic run in fifty ended in another state."}, "notes": ["A learned potential took the relaxation's first steps, and DFT finished it. No distortion of lower symmetry was looked for, except any that an order of spins or orbitals brings, so the crystal may be unstable against one.", "The hull is built from a list of measured and predicted phases of these elements, in the same method. Most of those were relaxed by a learned potential and then loosely by DFT, which in a few left the potential's cell as it was.", "The energies of the metals with a U, and of O₂, F₂ and Cl₂, each have a shift that is fitted to measured formation enthalpies.", "A label such as Ni1 counts that element's sites, in the structure's order.", "In our tests on oxides of divalent Mn or Ni, the gap in r²SCAN with a U was mostly too narrow, by up to 1.8 eV.", "r²SCAN+U can choose the wrong magnetic order, or give one to a crystal that really has none."], "caution": "Some of these results are doubtful; see the notes after them.", "values": {"formation_energy_eV_per_atom": -2.025, "energy_above_hull_meV_per_atom": 51, "band_gap_eV": 1.96, "gap_is_direct": true, "least_direct_gap_eV": 1.96, "density_g_per_cm3": 5.27, "volume_Å3_per_atom": 9.91, "magnetic_order": "ferrimagnetic", "kind_of_order_is_decided_in_this_method": false, "net_moment_μB_per_formula_unit": 2.0, "dimensions_of_bonding": 3, "is_polar": true, "nearest_neighbours_Å": {"B–O": 1.37, "Ni–O": 1.89, "Zr–O": 2.04}, "neighbours": {"Ni1 and Ni2": "6 O at 1.89 to 2.26 Å [NiO₆ octahedron, uneven bonds, angles 79 to 102°]", "Ni3": "6 O at 1.95 to 2.19 Å [NiO₆ octahedron, uneven bonds, angles 86 to 96°]", "Ni4 and Ni5": "6 O at 2.00 to 2.21 Å and 1 Ni at 2.67 Å [NiO₆ octahedron, uneven bonds, angles 82 to 102°]", "Zr": "6 O at 2.04 to 2.14 Å [ZrO₆ octahedron, angles 83 to 100°]", "B1 and B2": "3 O at 1.37 to 1.40 Å", "O1": "5 Ni (1 at 1.95, 2 at 2.00 and 2 at 2.14 Å)", "O2": "4 Ni (1 at 1.89, 1 at 1.92 and 2 at 2.00 Å)", "O3": "2 Ni at 2.04 and 2.14 Å and 2 Zr at 2.04 Å", "O4": "2 Zr at 2.11 Å and 3 Ni (1 at 2.16 and 2 at 2.21 Å)", "O5, O6, O7 and O8": "1 B at 1.37 to 1.40 Å and 3 Ni at 2.06 to 2.19 Å", "O9 and O10": "1 B at 1.39 Å, 1 Zr at 2.12 to 2.14 Å and 2 Ni at 2.24 to 2.26 Å"}, "shortest_distances_of_other_pairs_Å": {"Ni–Zr": 2.95, "Zr–Zr": 3.12}, "lowest_mixture_of_other_formulas": [{"formula": "Ni3(BO3)2", "space_group": "Pnnm", "share_of_atoms": 0.611, "formation_energy_eV_per_atom": -1.901, "structure_is_from": "the Materials Project"}, {"formula": "NiO", "space_group": "Fm-3m", "share_of_atoms": 0.222, "formation_energy_eV_per_atom": -1.234, "structure_is_from": "the Materials Project"}, {"formula": "ZrO2", "space_group": "P2_1/c", "share_of_atoms": 0.167, "formation_energy_eV_per_atom": -3.841, "structure_is_from": "the Materials Project"}], "energy_above_that_mixture_meV_per_atom": 51}, "structure": {"cell": {"a": 3.116, "b": 9.248, "c": 12.38}, "sites": [["Ni", "2a", 0, 0.2311, 0], ["Ni", "2a", 0, 0.2346, 0.2767], ["Ni", "2a", 0, 0.2376, 0.5681], ["Ni", "2b", 0.5, 0.0112, 0.1665], ["Ni", "2b", 0.5, 0.237, 0.7774], ["Zr", "2b", 0.5, 0.4878, 0.3987], ["B", "2b", 0.5, 0.0288, 0.4217], ["B", "2b", 0.5, 0.4759, 0.1417], ["O", "2a", 0, 0.1382, 0.7072], ["O", "2a", 0, 0.1419, 0.1376], ["O", "2a", 0, 0.3502, 0.4269], ["O", "2a", 0, 0.3677, 0.8585], ["O", "2b", 0.5, 0.1018, 0.5187], ["O", "2b", 0.5, 0.1039, 0.3252], ["O", "2b", 0.5, 0.1221, 0.9218], ["O", "2b", 0.5, 0.3764, 0.6373], ["O", "2b", 0.5, 0.3966, 0.0463], ["O", "2b", 0.5, 0.4014, 0.2387]], "relaxed_in": "r²SCAN+U (U = 2.4 eV on Ni)", "before_relaxation": {"source": "a calculated one from the Materials Project", "space_group": "Pmc2_1", "cell": {"a": 3.143, "b": 9.353, "c": 12.5}, "sites": [["Ni", "2a", 0, 0.2317, 0], ["Ni", "2a", 0, 0.2336, 0.2763], ["Ni", "2a", 0, 0.2375, 0.5659], ["Ni", "2b", 0.5, 0.013, 0.1642], ["Ni", "2b", 0.5, 0.2336, 0.7757], ["Zr", "2b", 0.5, 0.4889, 0.3965], ["B", "2b", 0.5, 0.0283, 0.4205], ["B", "2b", 0.5, 0.4757, 0.1404], ["O", "2a", 0, 0.1397, 0.7044], ["O", "2a", 0, 0.1419, 0.1371], ["O", "2a", 0, 0.3505, 0.4257], ["O", "2a", 0, 0.3666, 0.8569], ["O", "2b", 0.5, 0.1013, 0.517], ["O", "2b", 0.5, 0.1026, 0.3241], ["O", "2b", 0.5, 0.1221, 0.9211], ["O", "2b", 0.5, 0.3773, 0.6364], ["O", "2b", 0.5, 0.3967, 0.0449], ["O", "2b", 0.5, 0.4007, 0.2371]]}}, "notes_on_the_results": {"notes": ["Through its 6 O, each Ni shares edges with 4 to 7 Ni and 0 to 2 Zr, and corners with 1 to 4 Ni (Ni–O–Ni 115 to 164°), 0 to 2 Zr and 2 to 4 B. Through its 6 O, Zr shares edges with 5 Ni and 2 Zr, and corners with 4 Ni and 2 B. Through its 3 O, B1 shares corners with 9 Ni. Through its 3 O, B2 shares corners with 7 Ni and 2 Zr.", "The formation energy is relative to Ni's fitted energy, ω-Zr (not its usual form), α-rhombohedral B and O₂'s fitted energy.", "No other structure of this formula was found to lie lower.", "The magnetic order is undecided, since the lowest states are too close to rank with confidence.", "Occupations of the d shells' natural orbitals, out of 1 for each spin, with U = 2.4 eV on Ni: Ni1, majority 1.00 × 4, 0.99 and minority 1.00 × 3, 0.17, 0.10; Ni2, majority 1.00 × 4, 0.99 and minority 1.00 × 2, 0.99, 0.18, 0.11; Ni3, majority 1.00 × 4, 0.99 and minority 1.00 × 3, 0.17, 0.11; Ni4, majority 1.00 × 4, 0.99 and minority 1.00 × 2, 0.99, 0.17, 0.13. Other sites are left out.", "The band gap is direct, at Γ. Both edges of the gap belong to the minority spin."]}, "run_times": {"relaxation_and_ground_state": ["The learned potential PET-OMat, first guess at the structure, which DFT may not use (36 atoms): 10 s on 4 vCPUs (Intel Xeon).", "r²SCAN+U single point, 3 runs (36 atoms, spin-polarised): from 59 s (24 k-points) to 5.5 min (96 k-points) on 4 vCPUs, summing to 7.9 min.", "r²SCAN+U single point (36 atoms, 108 k-points, spin-polarised): 62 s on 16 vCPUs (AMD EPYC).", "r²SCAN+U relaxation, 2 runs (36 atoms, 24 k-points, spin-polarised, 6 steps): 2.3 to 2.5 min each on 4 vCPUs (Intel Xeon).", "r²SCAN+U single point, 12 runs (36 atoms, 24 k-points, light settings): from 37 s to 93 s (both of those: spin-polarised) on 4 vCPUs, summing to 13 min.", "r²SCAN+U single point, 65 runs (spin-polarised): from 9 s (36 atoms, 24 k-points, light settings) to 1.7 min (72 atoms, 48 k-points) on 16 vCPUs, summing to 22 min.", "r²SCAN+U relaxation (72 atoms, 12 k-points, spin-polarised, 6 steps): 68 s on 16 vCPUs (AMD EPYC).", "r²SCAN+U single point with band energies, 2 runs (36 atoms, 96 k-points, spin-polarised): 2.0 min (bands at 4 k-points) and 6.2 min (bands at 64 k-points) on 4 vCPUs.", "Together these used 8.7 vCPU-hours."]}}